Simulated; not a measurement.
{"formula": "Mg4InGa2", "space_group": "R-3m", "property": "plasma frequency and Fermi velocity", "method": {"name": "r²SCAN", "program": "The DFT code and BoltzTraP2 26.3.1", "known_error": "In our tests on 28 metals, its plasma frequencies missed the measured ones by 13% in the median and were mostly too high, most of all in the magnets Fe and FeSn, at 1.7 and 2.6 times the measured."}, "notes": ["BoltzTraP2 interpolated the bands from 144 irreducible k-points. The sums over the Fermi surface are at 300 K, without spin–orbit coupling. The plasma frequency is Drude's, unscreened. All electrons are taken to have one mean free path λ, which isn't calculated. Correlations that make electrons heavier are left out."], "values": {"plasma_frequency_eV": 5.21, "rms_fermi_velocity_1e5_m_per_s": 8.91, "resistivity_times_mean_free_path_1e-16_ohm_m2": 17.2, "lowest_plasma_frequency_eV": 5.2, "highest_plasma_frequency_eV": 5.25, "resistivity_times_mean_free_path_along_best_axis_1e-16_ohm_m2": 16.9, "resistivity_times_mean_free_path_along_worst_axis_1e-16_ohm_m2": 17.6}, "structure": {"cell": {"a": 4.726, "c": 23.271}, "sites": [["Mg", "6c", 0, 0, 0.1301], ["Mg", "6c", 0, 0, 0.3855], ["In", "3a", 0, 0, 0], ["Ga", "6c", 0, 0, 0.2493]], "relaxed_in": "r²SCAN", "starting_structure": "a calculated one from the Alexandria database"}, "ground_state": {"method": "r²SCAN", "program": "dft", "energy_above_hull_meV_per_atom": 79, "magnetic_order": "none"}, "notes_on_the_results": {"notes": ["The plasma frequency is 5.20 eV in the ab plane and 5.25 along c, with a root mean square of 5.21. On their own k-mesh, these sums have 0.28 states per eV and atom at the Fermi level.", "The resistivity times λ is 16.9 × 10⁻¹⁶ Ω m² in the ab plane and 17.6 along c, with a harmonic mean of 17.2."]}, "run_times": {"this_property": ["r²SCAN single point with band energies, 2 runs (7 atoms, 338 k-points): 19 s (bands at 58 k-points) and 27 s (bands at 144 k-points) on 4 vCPUs (Intel Xeon).", "r²SCAN single point with band energies (7 atoms, 338 k-points, bands at 320 k-points): 18 s on 16 vCPUs (Intel Xeon).", "BoltzTraP2, band interpolation and Boltzmann transport, 2 runs (7 atoms, 7 bands): 18 s (144 irreducible k-points) and 19 s (58 irreducible k-points) on 4 vCPUs (AMD EPYC).", "Together these used 10 vCPU-minutes."]}}